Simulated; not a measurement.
{"formula": "Ba3GeCl2", "space_group": "Immm", "property": "Bader charges", "method": {"name": "r²SCAN+rVV10, with Bader's analysis of the density", "program": "our DFT code", "known_error": "In our tests on over 100 crystals, our DFT code's and VASP's mean charges of an element differed by 0.01 e in the median, and by about 0.3 e at most, in perchlorates, where our DFT code's match a calculation with all the electrons."}, "notes": ["A Bader charge is not an oxidation state: in a salt it's usually smaller, and in an alloy it also counts how the atoms share the space.", "Our own script averages the atoms' charges, and gives any maximum of the density on a bond between two like atoms of a non-metal or metalloid to those atoms.", "Electrons between the atoms, as in an electride, count as an atom's unless the density has a maximum there."], "structure": {"cell": {"a": 4.78, "b": 6.523, "c": 13.652}, "sites": [["Ba", "2a", 0, 0, 0], ["Ba", "4i", 0, 0, 0.3402], ["Ge", "2d", 0.5, 0, 0.5], ["Cl", "4j", 0.5, 0, 0.1656]], "relaxed_in": "r²SCAN+rVV10", "starting_structure": "a calculated one, made by putting other elements into a structure from the Materials Project or the Crystallography Open Database and relaxing it with the learned potential PET-OMat"}, "values": {"mean_charges_e": {"Ba": 1.3, "Ge": -2.09, "Cl": -0.91}, "mean_basin_volumes_Å3": {"Ba": 30.9, "Ge": 51.3, "Cl": 34.5}}, "ground_state": {"method": "r²SCAN+rVV10", "program": "our DFT code", "energy_above_hull_meV_per_atom": 21, "magnetic_order": "none"}, "run_times": {"this_property": ["Our DFT code, r²SCAN+rVV10 single point with Bader charges (6 atoms, 432 k-points): 34 s on 4 vCPUs (Intel Xeon)."]}}